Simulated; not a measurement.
{"formula": "C8H9BrF3NO", "space_group": "P1", "property": "band gap under pressure", "method": {"name": "r²SCAN+rVV10, from cells of slightly less and more volume with the shape and atoms relaxed, at 0 K", "program": "dft", "known_error": "In our tests of r²SCAN on nine mostly stiff crystals without moments, the gap's dE/d ln V was on average 1.0 eV from the measured one and its dE/dP 7 meV per GPa, though a soft crystal's error per GPa can be many times that."}, "notes": ["Its molecules, chains or layers are only weakly bound to one another, so the modulus, and any slope per GPa, is rough.", "The remaining notes are on the crystal's structure and ground state.", "In a crystal of molecules, the gap in r²SCAN+rVV10 was typically 35 to 45% narrower than by G₀W₀ in our tests."], "caution": "Some of these results are doubtful; see the notes after them.", "structure": {"cell": {"a": 4.954, "b": 7.467, "c": 13.318, "alpha": 102.26, "beta": 92.65, "gamma": 106.15}, "sites": [["C", "1a", 0, 0, 0], ["C", "1a", 0.0297, 0.9587, 0.4654], ["C", "1a", 0.0701, 0.3502, 0.3986], ["C", "1a", 0.1047, 0.4802, 0.3234], ["C", "1a", 0.174, 0.1399, 0.9664], ["C", "1a", 0.2308, 0.7697, 0.902], ["C", "1a", 0.2902, 0.9011, 0.8277], ["C", "1a", 0.3666, 0.113, 0.8847], ["C", "1a", 0.5399, 0.4031, 0.6808], ["C", "1a", 0.583, 0.2983, 0.7657], ["C", "1a", 0.6476, 0.2579, 0.2284], ["C", "1a", 0.7057, 0.1159, 0.262], ["C", "1a", 0.819, 0.4636, 0.2688], ["C", "1a", 0.8986, 0.8422, 0.5437], ["C", "1a", 0.9435, 0.1386, 0.3421], ["C", "1a", 0.9778, 0.7927, 0.9585], ["H", "1a", 0.1074, 0.0858, 0.304], ["H", "1a", 0.102, 0.8691, 0.7733], ["H", "1a", 0.1916, 0.6208, 0.8602], ["H", "1a", 0.2117, 0.6284, 0.364], ["H", "1a", 0.1634, 0.2426, 0.7866], ["H", "1a", 0.2718, 0.366, 0.4415], ["H", "1a", 0.2381, 0.4392, 0.2649], ["H", "1a", 0.4146, 0.805, 0.9593], ["H", "1a", 0.4623, 0.881, 0.7824], ["H", "1a", 0.4748, 0.2251, 0.1679], ["H", "1a", 0.5857, 0.1625, 0.921], ["H", "1a", 0.6455, 0.9978, 0.4333], ["H", "1a", 0.6996, 0.538, 0.3213], ["H", "1a", 0.7811, 0.7221, 0.9068], ["H", "1a", 0.8443, 0.5339, 0.2041], ["H", "1a", 0.9294, 0.3871, 0.455], ["H", "1a", 0.8744, 0.0358, 0.0616], ["H", "1a", 0.9579, 0.7219, 0.023], ["O", "1a", 0.2816, 0.9872, 0.4553], ["O", "1a", 0.8211, 0.2891, 0.7872], ["N", "1a", 0.3543, 0.2287, 0.8098], ["N", "1a", 0.8487, 0.0204, 0.4156], ["Br", "1a", 0.2113, 0.4018, 0.0306], ["Br", "1a", 0.4914, 0.8554, 0.1999], ["F", "1a", 0.0743, 0.753, 0.574], ["F", "1a", 0.2675, 0.3719, 0.648], ["F", "1a", 0.6696, 0.3475, 0.5994], ["F", "1a", 0.6513, 0.7094, 0.5033], ["F", "1a", 0.6556, 0.5937, 0.7165], ["F", "1a", 0.8475, 0.959, 0.6277]], "relaxed_in": "r²SCAN+rVV10", "starting_structure": "a measured one from the Crystallography Open Database"}, "values": {"gap_slope_with_pressure_meV_per_GPa": -36.0, "gap_slope_with_log_volume_eV": 0.46, "least_direct_gap_slope_with_log_volume_eV": 0.05, "hydrostatic_bulk_modulus_GPa": 12.8}, "ground_state": {"method": "r²SCAN+rVV10", "program": "dft", "energy_above_hull_meV_per_atom": 280, "band_gap_eV": 4.33, "magnetic_order": "none"}, "notes_on_the_results": {"notes": ["With 2% less and more volume (steps of 0.02 in ln V), and the shape and atoms relaxed, the pressure changes by +0.28 and −0.23 GPa, which is a bulk modulus of 12.8 GPa. Each 1% of volume changes a by 0.26%, b by 0.35% and c by 0.36%, and the angles too.", "The r²SCAN+rVV10 gap changes by −9 meV when squeezed and by +10 meV when stretched, so dE/d ln V is 0.46 eV and dE/dP is −36.0 meV per GPa.", "The least direct gap changes by 0 meV when squeezed and by +2 meV when stretched, so its dE/d ln V is 0.05 eV and its dE/dP is −4.3 meV per GPa. The two sides differ, so that slope is rough.", "A slope of under 1 eV in the volume is within the method's error, so even its sign is unsure.", "The remaining notes are on the crystal's structure and ground state.", "The crystal's relaxation moved far from the starting structure.", "Its volume ends 8% smaller than in the measured structure from which it began. The calculation leaves out thermal and zero-point expansion."]}, "run_times": {"this_property": ["r²SCAN+rVV10 relaxation in a fixed cell, 9 runs (46 atoms, 112 k-points): from 43 s (1 step) to 3.6 min (9 steps) on 16 vCPUs, summing to 23 min.", "r²SCAN+rVV10 single point with band energies, 3 runs (46 atoms, 24 k-points, bands at 40 k-points): 24 to 43 s each on 16 vCPUs (Intel Xeon), summing to 92 s.", "Together these used 6.5 vCPU-hours."]}}